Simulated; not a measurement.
{"material": "amorphous SiO₂/largely crystalline HfO₂ with an oxide layer of 75% Ca and 25% Sn", "family": "dipole layers between amorphous silica and largely crystalline hafnia", "design": {"dopant": "Sn", "codopant": "Ca", "share": 75}, "added_cations_1e14_per_cm2": {"Ca": 5.44, "Sn": 1.81}, "method": "Learned potentials made this structure. NEP89 quenched the two films, and PET-MAD relaxed them, and then, with every mass set to 25 u, melted the middle of the stack at 5000 K, held it at 3200 K for 4.5 ps, cooled it to 1400 K in 9 ps and then to 100 K, and relaxed it. r²SCAN at 500 eV (PAW, Γ point, dipole correction) then relaxed it for up to 12 steps, towards 0.12 eV/Å. Atoms tagged 0 stayed where the potentials put them, and those tagged 2 moved as one body. The undoped stacks' and crystalline oxides' values were calculated beforehand in the DFT code, with the same PAW files. A threshold shift is the vacuum step of a blank, which is the same stack with a layer of HfO₂, less this stack's.", "check_against_measurements": "This method missed its check: for six elements, differences between mean shifts were 0.32 V off, where 0.25 was allowed and predicting no change gives 0.44. That supports a large change's direction, and not its size. The other quantities are unchecked. No measured shift was compared for Ca. No measured shift was compared for Sn.", "limits": "There is no silicon channel, gate metal or fixed charge, and the layer was put at the interface by hand. The potentials have no explicit long-range electrostatics. PET-MAD's energies favour large dipoles more than r²SCAN's do, so it probably exaggerates differences between layers. The slab's free faces can set its gap. The melt's height is fixed by an assumed volume for each oxide, which the added thickness mostly repeats.", "note": "This is one small glass. Its step scatters from glass to glass by 0.6 to 1.2 V, depending on the layer, so only the mean of many is a prediction. A state's shares are as the DFT code divides it among the atoms, and another division would give other shares.", "zero_of_the_shifts": "The blank only adds HfO₂ to HfO₂, which should shift nothing, yet its vacuum step lies 0.26 ± 0.05 V from that of the stack with no layer, for an unknown cause. So the zero of these shifts is unsure by about that much, and those from the blank were mostly more negative than the measured ones.", "threshold_shift_of_all_cells_V": {"mean": -0.666, "standard_error": 0.08, "cells": 123, "mean_from_the_stack_with_no_layer": -0.394}, "r2SCAN": {"vacuum_step_hafnia_less_silica_eV": -0.932, "slab_gap_eV": 3.053, "highest_filled_state_shares": {"Si": 0.02, "O": 0.95, "Hf": 0.0, "Ca": 0.03, "Sn": 0.0}, "lowest_empty_state_shares": {"Si": 0.06, "O": 0.56, "Hf": 0.1, "Ca": 0.05, "Sn": 0.23}, "threshold_shift_V": -0.576, "largest_force_left_eV_per_angstrom": 0.058, "dopants": {"Ca": {"effective_coordination_number": 4.14, "oxygen_bond_angstrom": 2.299, "share_of_its_oxygens_on_Si": 0.76, "share_of_its_oxygens_on_Hf": 0.36}, "Sn": {"effective_coordination_number": 5.68, "oxygen_bond_angstrom": 2.071, "share_of_its_oxygens_on_Si": 0.58, "share_of_its_oxygens_on_Hf": 0.58}}, "Si_O_Si_bridges": 38, "oxygens_on_one_Si": 21, "O_O_bonds": 0}, "structure_from_the_learned_potentials": {"cell_angstrom": [10.5, 10.5, 29.0], "elements": "Si O O O O O O Si O Si O O Si O Si Si O O O O O O O Si O Si Si Si O Si O O Si O Si O O O Si Si O O O O O O Si Si O O O O O O Si Si O O O O O Si Si O O O O Si O Si O Si O Hf Hf O Hf Hf Hf O O Hf Hf O O Hf Hf O Hf O O O O O O O Hf O Hf Hf O O O Hf O O O O O O Hf O O Hf O O O Hf O O O Hf O O O Hf O Hf O O O O O O O Hf Hf O Hf Hf O O O O O Ca O Ca O Ca Ca O Ca Sn O O Sn O O Ca O O", "tags": "000101010101000101100110101010011100000101101001111000110010110010111110122221212221221211212122211112212211221111111222222112211121212112212111111111111111111111", "positions_angstrom": [[4.192, 7.309, 6.401], [10.113, 2.678, 7.077], [5.676, 0.878, 5.279], [5.418, 3.688, 11.384], [7.445, 2.252, 6.784], [5.848, 6.027, 12.535], [2.158, 2.069, 6.555], [7.62, 8.614, 14.568], [2.629, 6.923, 6.173], [3.006, 2.875, 14.833], [1.363, 6.406, 8.501], [6.429, 9.239, 13.642], [7.486, 5.762, 8.735], [6.693, 7.176, 8.622], [5.198, 10.013, 6.098], [8.043, 0.424, 9.864], [8.448, 8.192, 6.534], [7.327, 5.354, 10.336], [7.529, 6.982, 14.325], [10.499, 6.681, 6.134], [5.989, 3.708, 5.411], [3.054, 2.54, 11.047], [2.002, 7.904, 10.815], [3.377, 1.341, 7.351], [0.659, 1.723, 10.443], [1.363, 6.176, 6.873], [10.473, 0.83, 11.649], [5.959, 2.256, 6.161], [3.457, 9.32, 12.572], [1.162, 3.162, 7.237], [6.44, 9.789, 7.119], [0.225, 7.69, 15.76], [0.942, 6.702, 10.145], [9.096, 0.111, 11.102], [8.837, 1.728, 7.381], [5.156, 6.067, 6.041], [8.263, 9.516, 8.937], [6.666, 4.734, 7.781], [5.213, 7.354, 9.239], [0.137, 8.734, 14.54], [4.788, 8.552, 5.494], [7.636, 8.825, 16.153], [4.84, 5.923, 10.006], [4.737, 2.256, 7.261], [6.564, 0.598, 10.295], [1.644, 3.34, 8.792], [6.424, 5.077, 6.187], [5.262, 0.117, 16.84], [5.718, 0.676, 15.361], [4.889, 1.224, 12.458], [1.185, 5.371, 11.0], [8.926, 6.031, 8.052], [8.643, 1.626, 8.989], [3.774, 10.405, 6.767], [4.352, 2.704, 12.105], [6.128, 6.087, 14.174], [4.245, 7.67, 7.998], [7.83, 5.786, 5.686], [5.427, 8.449, 10.351], [1.404, 4.589, 6.55], [1.098, 10.2, 11.881], [1.933, 8.824, 12.143], [8.938, 6.659, 6.541], [8.978, 0.225, 6.769], [3.088, 1.189, 14.623], [2.813, 1.052, 8.848], [3.79, 3.426, 13.444], [2.052, 2.172, 9.807], [9.972, 7.33, 10.326], [5.823, 5.24, 11.108], [6.687, 4.696, 14.71], [8.029, 9.513, 7.327], [2.613, 7.051, 17.482], [9.562, 1.515, 23.295], [4.315, 9.348, 22.194], [0.816, 7.909, 23.718], [6.063, 1.513, 23.295], [0.825, 3.165, 18.316], [9.562, 6.764, 23.294], [4.307, 9.564, 20.101], [2.564, 8.232, 21.901], [7.812, 9.351, 22.197], [2.564, 6.761, 23.291], [6.44, 6.612, 17.525], [0.81, 5.469, 23.66], [0.814, 4.098, 22.192], [9.526, 5.682, 19.561], [7.808, 5.471, 23.667], [2.686, 0.158, 19.597], [1.913, 9.604, 17.891], [7.814, 2.663, 23.721], [1.243, 1.883, 16.721], [6.064, 2.984, 21.906], [3.928, 3.176, 16.141], [7.815, 7.913, 23.721], [4.313, 7.91, 23.72], [7.812, 4.101, 22.195], [4.472, 6.752, 19.08], [7.789, 8.17, 18.12], [5.999, 0.281, 19.618], [0.824, 9.935, 20.152], [2.564, 2.981, 21.9], [4.311, 2.66, 23.719], [4.559, 7.513, 16.99], [7.809, 0.222, 23.67], [9.552, 0.262, 21.71], [9.115, 8.964, 13.933], [4.27, 4.38, 19.991], [0.816, 2.66, 23.719], [2.559, 0.257, 21.709], [2.672, 5.835, 19.413], [9.317, 6.82, 17.772], [4.976, 6.743, 15.145], [4.085, 2.961, 18.378], [1.514, 3.438, 14.625], [8.31, 2.876, 16.342], [2.212, 2.048, 19.216], [0.814, 9.348, 22.193], [9.562, 8.236, 21.906], [6.059, 0.261, 21.709], [0.81, 0.219, 23.662], [4.313, 4.099, 22.192], [2.56, 5.507, 21.708], [7.733, 6.782, 19.736], [4.073, 9.397, 15.861], [6.064, 6.761, 23.294], [6.058, 5.51, 21.708], [6.109, 5.535, 19.42], [6.037, 3.852, 18.105], [0.833, 6.878, 19.436], [4.314, 0.218, 23.665], [7.872, 4.253, 19.969], [6.064, 8.234, 21.906], [6.324, 1.164, 17.7], [9.551, 5.511, 21.708], [7.961, 2.821, 18.369], [9.45, 0.139, 19.627], [9.563, 2.986, 21.906], [2.564, 1.512, 23.292], [2.202, 0.25, 16.255], [4.313, 5.468, 23.664], [9.601, 9.296, 18.131], [7.711, 1.431, 19.83], [0.73, 4.349, 20.054], [7.699, 9.423, 19.89], [1.134, 3.822, 12.407], [10.24, 1.871, 12.833], [10.135, 1.941, 15.079], [5.653, 9.274, 17.81], [8.134, 8.142, 10.905], [4.567, 10.362, 10.527], [2.523, 4.365, 18.066], [8.396, 5.388, 16.143], [0.674, 7.96, 17.704], [0.632, 10.188, 15.101], [4.587, 1.657, 19.825], [4.661, 10.242, 13.917], [9.57, 4.312, 18.025], [3.864, 0.817, 17.502], [6.17, 2.863, 15.671], [9.843, 1.796, 18.629], [1.132, 8.146, 13.39]]}, "structure_after_r2SCAN": {"cell_angstrom": [10.5, 10.5, 29.0], "elements": "Si O O O O O O Si O Si O O Si O Si Si O O O O O O O Si O Si Si Si O Si O O Si O Si O O O Si Si O O O O O O Si Si O O O O O O Si Si O O O O O Si Si O O O O Si O Si O Si O Hf Hf O Hf Hf Hf O O Hf Hf O O Hf Hf O Hf O O O O O O O Hf O Hf Hf O O O Hf O O O O O O Hf O O Hf O O O Hf O O O Hf O O O Hf O Hf O O O O O O O Hf Hf O Hf Hf O O O O O Ca O Ca O Ca Ca O Ca Sn O O Sn O O Ca O O", "tags": "000101010101000101100110101010011100000101101001111000110010110010111110122221212221221211212122211112212211221111111222222112211121212112212111111111111111111111", "positions_angstrom": [[4.192, 7.309, 6.401], [10.113, 2.678, 7.077], [5.676, 0.878, 5.279], [5.326, 3.574, 11.175], [7.445, 2.252, 6.784], [5.654, 5.89, 12.384], [2.158, 2.069, 6.555], [7.503, 8.45, 14.296], [2.629, 6.923, 6.173], [2.922, 2.715, 14.625], [1.363, 6.406, 8.501], [6.363, 9.113, 13.338], [7.486, 5.762, 8.735], [6.693, 7.176, 8.622], [5.198, 10.013, 6.098], [7.946, 0.429, 9.8], [8.448, 8.192, 6.534], [7.285, 5.28, 10.304], [7.368, 6.825, 14.112], [10.499, 6.681, 6.134], [5.989, 3.708, 5.411], [2.895, 2.529, 11.07], [1.931, 7.918, 10.617], [3.377, 1.341, 7.351], [0.582, 1.597, 10.308], [1.363, 6.176, 6.873], [10.354, 0.783, 11.544], [5.959, 2.256, 6.161], [3.34, 9.28, 12.34], [1.162, 3.162, 7.237], [6.44, 9.789, 7.119], [0.025, 7.442, 15.454], [0.855, 6.704, 10.08], [8.923, 0.116, 11.095], [8.837, 1.728, 7.381], [5.156, 6.067, 6.041], [8.263, 9.516, 8.937], [6.666, 4.734, 7.781], [5.213, 7.354, 9.239], [-0.006, 8.512, 14.259], [4.788, 8.552, 5.494], [7.54, 8.734, 15.86], [4.801, 5.882, 9.878], [4.737, 2.256, 7.261], [6.434, 0.627, 10.066], [1.644, 3.34, 8.792], [6.424, 5.077, 6.187], [5.081, -0.069, 16.543], [5.605, 0.513, 15.092], [4.824, 1.108, 12.227], [1.084, 5.389, 10.949], [8.926, 6.031, 8.052], [8.643, 1.626, 8.989], [3.774, 10.405, 6.767], [4.303, 2.612, 11.977], [5.972, 5.926, 13.987], [4.245, 7.67, 7.998], [7.83, 5.786, 5.686], [5.437, 8.406, 10.385], [1.404, 4.589, 6.55], [0.912, 10.11, 11.826], [1.825, 8.77, 11.971], [8.938, 6.659, 6.541], [8.978, 0.225, 6.769], [2.956, 1.044, 14.344], [2.813, 1.052, 8.848], [3.904, 3.29, 13.39], [1.984, 2.135, 9.783], [9.893, 7.342, 10.285], [5.743, 5.134, 10.961], [6.569, 4.548, 14.503], [8.029, 9.513, 7.327], [2.442, 6.844, 17.191], [9.404, 1.29, 22.955], [4.157, 9.123, 21.854], [0.658, 7.684, 23.379], [5.906, 1.288, 22.956], [0.682, 2.962, 18.0], [9.404, 6.539, 22.954], [4.144, 9.326, 19.755], [2.406, 8.007, 21.562], [7.654, 9.126, 21.858], [2.406, 6.536, 22.951], [6.281, 6.448, 17.225], [0.652, 5.244, 23.321], [0.656, 3.873, 21.853], [9.373, 5.466, 19.242], [7.65, 5.246, 23.328], [2.532, -0.059, 19.263], [1.753, 9.382, 17.539], [7.657, 2.438, 23.381], [1.093, 1.677, 16.4], [5.906, 2.759, 21.566], [3.803, 2.942, 15.969], [7.657, 7.688, 23.382], [4.155, 7.684, 23.38], [7.654, 3.876, 21.856], [4.311, 6.53, 18.769], [7.639, 7.971, 17.821], [5.831, 0.064, 19.296], [0.669, 9.707, 19.81], [2.406, 2.756, 21.561], [4.154, 2.435, 23.38], [4.388, 7.335, 16.733], [7.651, -0.003, 23.33], [9.394, 0.037, 21.37], [8.993, 8.703, 13.575], [4.12, 4.167, 19.674], [0.658, 2.435, 23.379], [2.401, 0.032, 21.369], [2.502, 5.616, 19.098], [9.159, 6.62, 17.47], [4.799, 6.577, 14.909], [3.941, 2.74, 18.107], [1.471, 3.339, 14.397], [8.147, 2.658, 16.045], [2.051, 1.838, 18.899], [0.656, 9.123, 21.853], [9.404, 8.011, 21.566], [5.901, 0.036, 21.37], [0.652, -0.006, 23.323], [4.156, 3.874, 21.853], [2.402, 5.282, 21.368], [7.585, 6.565, 19.424], [3.952, 9.238, 15.548], [5.906, 6.536, 22.955], [5.9, 5.285, 21.368], [5.957, 5.328, 19.101], [5.909, 3.672, 17.801], [0.668, 6.662, 19.117], [4.156, -0.007, 23.326], [7.731, 4.035, 19.648], [5.907, 8.009, 21.566], [6.084, 1.029, 17.415], [9.393, 5.286, 21.369], [7.807, 2.612, 18.068], [9.305, -0.073, 19.295], [9.405, 2.76, 21.566], [2.406, 1.287, 22.953], [2.045, 0.057, 15.926], [4.155, 5.242, 23.324], [9.454, 9.083, 17.808], [7.558, 1.202, 19.49], [0.577, 4.136, 19.726], [7.547, 9.208, 19.562], [0.942, 3.802, 12.286], [10.131, 1.863, 12.687], [9.908, 1.712, 14.884], [5.516, 9.097, 17.499], [8.096, 8.189, 10.988], [4.485, 10.286, 10.307], [2.366, 4.16, 17.755], [8.305, 5.19, 15.845], [0.516, 7.747, 17.387], [0.432, 9.972, 14.84], [4.4, 1.409, 19.55], [4.59, 10.106, 13.644], [9.427, 4.108, 17.695], [3.672, 0.577, 17.224], [6.006, 2.702, 15.393], [9.699, 1.589, 18.313], [1.087, 7.979, 13.182]]}, "run_times": ["melt and quench of 2 cells with the learned potential PET-MAD, 64 runs (162 atoms): 1,901 to 6,134 s each on 4 vCPUs (AMD EPYC, Intel Xeon).", "r²SCAN relaxation, 128 runs (162 atoms): 123 to 1,045 s each on 16 vCPUs (AMD EPYC, Intel Xeon).", "HSE06 single point, 4 runs (162 atoms): 644 to 1,051 s each on 16 vCPUs (Intel Xeon)."]}